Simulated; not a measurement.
{"formula": "C12H14N2O3S", "space_group": "P-1", "property": "effective masses", "method": {"name": "r²SCAN+rVV10 without spin–orbit coupling or phonons, as the bare bands' conductivity masses, averaged over each edge's carriers at 300 K", "program": "The DFT code and BoltzTraP2 26.3.1"}, "notes": ["A carrier's mass is the harmonic mean over directions.", "The distance to the next band is the least at one k-point, among the states within 0.1 eV of the edge.", "A density-of-states mass gives the effective density of states at 300 K, and can lie under the conductivity mass where a band isn't parabolic.", "Values are capped at 50 mₑ. A heavier mass is only rough, and the interpolation's noise can make it far too light.", "Coordinates of k are in the reciprocal axes of the conventional cell.", "The remaining notes are on the crystal's structure and ground state.", "In a crystal of molecules, the gap in r²SCAN+rVV10 was typically 35 to 45% narrower than by G₀W₀ in our tests."], "caution": "The crystal's structure or ground state is in some doubt; see the notes after the results.", "values": {"electron_mass_mₑ": 4.3, "electron_masses_by_direction_mₑ": {"at 20° from the normal to the bc plane": 2.4, "at 18° from b": 3.9, "normal to the ab plane": "over 50"}, "electron_density_of_states_mass_mₑ": 4.9, "effective_density_of_conduction_states_at_300_K_per_cm3": 2.7e+20, "conduction_bottom_at": "Γ", "distance_to_the_next_conduction_band_eV": 0.35, "hole_mass_mₑ": 33, "hole_masses_by_direction_mₑ": {"along c": 12, "at 17° from [110]": "over 50", "at 10° from [1−10]": "over 50"}, "hole_density_of_states_mass_mₑ": 17, "effective_density_of_valence_states_at_300_K_per_cm3": 1.7e+21, "valence_top_at": "zone-boundary point k = (0, 0.5, 0)", "distance_to_the_next_valence_band_eV": 0.19}, "structure": {"cell": {"a": 7.119, "b": 8.721, "c": 10.902, "alpha": 75.63, "beta": 75.65, "gamma": 64.82}, "sites": [["C", "2i", -0.0154, 0.3038, 0.4459], ["C", "2i", 0.0623, 0.3122, 0.2124], ["C", "2i", 0.1523, 0.2153, 0.5332], ["C", "2i", 0.168, 0.0465, 0.1234], ["C", "2i", 0.2213, 0.7083, 0.4808], ["C", "2i", 0.2739, 0.8047, 0.0103], ["C", "2i", 0.2557, 0.9726, 0.0029], ["C", "2i", 0.3591, 0.7243, 0.903], ["C", "2i", 0.3271, 0.0579, 0.8867], ["C", "2i", 0.4278, 0.8108, 0.7872], ["C", "2i", 0.4131, -0.0229, 0.7794], ["C", "2i", 0.5067, 0.5962, 0.3202], ["H", "2i", -0.04, 0.4391, 0.4153], ["H", "2i", 0.1204, 0.2941, 0.0254], ["H", "2i", 0.0719, 0.1004, 0.3397], ["H", "2i", 0.0948, 0.2679, 0.6226], ["H", "2i", 0.189, 0.0777, 0.556], ["H", "2i", 0.2187, 0.7392, 0.1007], ["H", "2i", 0.2952, 0.2367, 0.4856], ["H", "2i", 0.3706, 0.5943, 0.9107], ["H", "2i", 0.3203, 0.1863, 0.879], ["H", "2i", 0.4948, 0.7484, 0.703], ["H", "2i", 0.472, 0.043, 0.6903], ["H", "2i", 0.4628, 0.6904, 0.2348], ["H", "2i", 0.4041, 0.3688, 0.6316], ["H", "2i", 0.4038, 0.5317, 0.7041], ["O", "2i", 0.1415, 0.9565, 0.2271], ["O", "2i", 0.3177, 0.59, 0.4041], ["O", "2i", 0.2871, 0.8115, 0.4898], ["N", "2i", 0.0459, 0.227, 0.3314], ["N", "2i", 0.1228, 0.2192, 0.1135], ["S", "2i", -0.0217, 0.4782, 0.8253]], "relaxed_in": "r²SCAN+rVV10", "starting_structure": "a measured one from the Crystallography Open Database"}, "ground_state": {"method": "r²SCAN+rVV10", "program": "dft", "energy_above_hull_meV_per_atom": 180, "magnetic_order": "none"}, "notes_on_the_results": {"notes": ["Electrons, whose edge lies at Γ: 2.35 mₑ at 20° from the normal to the bc plane, 3.88 at 18° from b and 85 normal to the ab plane, with a harmonic mean of 4.31. Their density-of-states mass, with all bands and valleys, is 4.88 mₑ. At the edge's own wavevector, the next band lies 0.61 eV higher. Among the states within 0.1 eV of the edge, that vertical distance falls to about 0.35 eV.", "The valence band comes within 0.02 eV of its top at Γ too.", "Holes, whose edge lies at the zone-boundary point k = (0, 0.5, 0): 11.7 mₑ along c, 230 at 17° from [110] and 470 at 10° from [1−10], with a harmonic mean of 32.7. Their band comes within 0.02 eV of that edge at Γ, where the gap counts as direct. Their density-of-states mass, with all bands and valleys, is 16.8 mₑ. At the edge's own wavevector, the next band lies 0.39 eV lower. Among the states within 0.1 eV of the edge, that vertical distance falls to about 0.19 eV.", "The remaining notes are on the crystal's structure and ground state.", "The crystal's relaxation moved far from the starting structure.", "Its volume ends 8% smaller than in the measured structure from which it began. The calculation leaves out thermal and zero-point expansion."], "on_the_method": {"known_error": "We have no test on crystals of molecules or on bands as narrow as its electrons' and holes', whose masses depend strongly on the functional, and whose real carriers often hop as small polarons."}}, "run_times": {"this_property": ["r²SCAN+rVV10 single point with band energies, 5 runs (64 atoms, 18 k-points): from 10 s (bands at 56 k-points) to 61 s (bands at 320 k-points) on 16 vCPUs, summing to 2.9 min.", "BoltzTraP2, band interpolation and Boltzmann transport (64 atoms, 5 bands, 317 irreducible k-points): 3 s on 4 vCPUs (Intel Xeon).", "Together these used 46 vCPU-minutes."]}}